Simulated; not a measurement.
{"formula": "LiAgPbBr4", "space_group": "Imma", "property": "refractive index and optical absorption", "method": {"name": "r²SCAN with spin–orbit coupling, by independent particles, with the shift that would give HSE06's gap without the coupling, and without excitons, local fields or phonons", "program": "dft", "known_error": "In our tests it missed 15 measured gaps of compounds of Tl, Pb or Bi by 0.4 eV on average, mostly too low, and eight refractive indices were 4% too high."}, "notes": ["Each transition is smeared by 0.1 eV, which limits how well an onset is placed.", "In our tests on five halides of Tl or Pb, HSE06's gap with the coupling was 0.4 to 1.0 eV narrower than the measured one.", "The remaining notes are on the crystal's structure and ground state.", "r²SCAN+rVV10 puts Cu's and Ag's filled d levels too high, so such a compound's gap is typically 1 to 2 eV too narrow, and can close.", "With spin–orbit coupling a gap in r²SCAN+rVV10 is usually too narrow, so it needn't be nearer the real one than the gap without."], "values": {"refractive_index_at_long_wavelengths": 2.1, "electronic_permittivity": 4.39, "refractive_index_at_589_nm": 2.2, "refractive_index_at_589_nm_by_polarisation": {"along a": 2.17, "along b": 2.23, "along c": 2.2}, "birefringence_at_long_wavelengths": 0.054, "birefringence_at_589_nm": 0.059, "abbe_number": 13, "onset_of_direct_absorption_at_1_per_μm_eV": 3.45, "onset_above_band_gap_eV": 0.13, "onset_of_direct_absorption_at_10_per_μm_eV": 3.6, "direct_absorption_at_589_nm_per_μm": 0, "efficiency_of_an_ideal_solar_cell_0.5_μm_thick_by_direct_absorption_percent": 1.4}, "structure": {"cell": {"a": 8.099, "b": 8.626, "c": 11.692}, "sites": [["Li", "4c", 0.25, 0.25, 0.25], ["Ag", "4e", 0, 0.25, 0.6621], ["Pb", "4a", 0, 0, 0], ["Br", "8h", 0, 0.0338, 0.2553], ["Br", "8i", 0.2407, 0.25, 0.4923]], "relaxed_in": "r²SCAN+rVV10", "starting_structure": "a calculated one from the Alexandria database"}, "ground_state": {"method": "r²SCAN+rVV10", "program": "dft", "energy_above_hull_meV_per_atom": 46, "magnetic_order": "none"}, "notes_on_the_results": {"notes": ["Every transition is moved up by 0.51 eV, which without the coupling would make the least direct gap 3.91 eV, as in HSE06. The coupling narrows r²SCAN's least direct gap by 0.46 eV, to 2.93 eV, which the shift makes 3.45 eV. It narrows r²SCAN's band gap by 0.45 eV, and the same change turns the 3.77 eV in HSE06 into 3.32 eV.", "All polarisations reach 1 per μm together, at 3.45 eV.", "Up to 10 eV, the mean ε₂, smoothed by 0.1 eV, has peaks of 3.7 at 4.3 eV and 4.9 at 5.6 eV.", "Without the coupling, by the same functional and shift, absorption would reach 1 per μm at 3.92 eV, which is 0.15 eV above its band gap of 3.77 eV; the spread between polarisations would be 0.12 eV; the index at 589 nm would be 2.14; the Abbe number would be 17.7; a film's efficiency would be 0.1%."]}, "run_times": {"this_property": ["r²SCAN single point, 2 runs (14 atoms): 17 s (3×3×3 k-mesh) and 29 s (5×5×5 k-mesh) on 4 vCPUs (Intel Xeon).", "r²SCAN single point with band energies (14 atoms, 3×3×3 k-mesh, bands at 55 k-points): 8 s on 16 vCPUs (Intel Xeon).", "r²SCAN single point with band energies (14 atoms, 3×3×3 k-mesh, bands at 28 k-points): 26 s on 4 vCPUs (Intel Xeon).", "HSE06 single point with band energies (14 atoms, 16 k-points, bands at 4 k-points): 19 s on 16 vCPUs (Intel Xeon).", "r²SCAN+SOC single point with band energies (14 atoms, 3×3×3 k-mesh, with a search for the band edges over many further k-points): 15 s on 16 vCPUs (Intel Xeon).", "r²SCAN+SOC single point with independent-particle optics (14 atoms, 48 k-points, 1,296-point k-mesh for the optics, 274 bands): 13 min on 16 vCPUs (Intel Xeon).", "r²SCAN single point with independent-particle optics (14 atoms, 48 k-points, 1,296-point k-mesh for the optics, 137 bands): 59 s on 16 vCPUs (Intel Xeon).", "r²SCAN single point with independent-particle optics (14 atoms, 48 k-points, 137 bands, k·p interpolation between the k-points): 2.5 min on 4 vCPUs (Intel Xeon).", "Together these used 4.3 vCPU-hours."]}}